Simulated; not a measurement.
{"formula": "ZrGe2F8", "space_group": "C2/m", "property": "Seebeck coefficient against doping and temperature", "of": {"carriers": "electrons"}, "method": {"name": "Boltzmann equation at a constant relaxation time, on HSE06's bands with spin–orbit coupling, as our own script fitted them to its levels and r²SCAN's", "program": "The DFT code and BoltzTraP2 26.3.1", "known_error": "In our only tests with gaps over 1 eV in r²SCAN, on three oxides and TiCoSb, whose gaps reach 2.2 eV, it fell short of all 14 measured coefficients, typically by a third."}, "notes": ["BoltzTraP2 interpolated the bands from 294 k-points that symmetry leaves distinct, and misses further points near the edges by about 1 meV.", "Each mass is that of one parabolic band with as many electrons and the same conductivity or Seebeck coefficient.", "While one sign of carrier conducts, the coefficient depends on how the relaxation time changes with energy, and not on its length. The second set of values has scattering in proportion to the density of states, which in doped crystals missed measurements by more, nearly always falling short, and sometimes had the wrong sign.", "Doping only moves the Fermi level in the static crystal's bands, which is crude at 10²¹ per cm³. Phonon drag and polarons are left out, and whether the crystal can be so doped or so heated isn't calculated.", "The remaining notes are on the crystal's structure and ground state.", "The gap of a halide in r²SCAN+rVV10 is typically 25 to 35% too narrow, by our tests."], "caution": "Some of these results are doubtful; see the notes after them.", "structure": {"cell": {"a": 9.225, "b": 7.263, "c": 5.099, "beta": 104.2}, "sites": [["Zr", "2a", 0, 0, 0], ["Ge", "4i", 0.3564, 0, 0.715], ["F", "4i", 0.1318, 0, 0.7325], ["F", "4i", 0.3838, 0, 0.0834], ["F", "8j", 0.1283, 0.1972, 0.2183]], "relaxed_in": "r²SCAN+rVV10", "starting_structure": "a calculated one from the Alexandria database"}, "values": {"net_doping_per_cm3": [1e+18, 1e+19, 1e+20, 1e+21], "seebeck_coefficient_microvolt_per_K": {"300 K": [-689, -491, -293, -102], "600 K": [-754, -556, -357, -162], "900 K": [-795, -596, -398, -201]}, "seebeck_coefficient_with_scattering_by_density_of_states_microvolt_per_K": {"300 K": [-651, -453, -258, -70], "600 K": [-717, -519, -320, -122], "900 K": [-759, -561, -362, -163]}, "seebeck_coefficient_by_axis_microvolt_per_K": {"best conducting": {"300 K": [-687, -489, -291, -97], "600 K": [-745, -546, -348, -149], "900 K": [-782, -583, -385, -186]}, "second": {"300 K": [-692, -494, -296, -105], "600 K": [-754, -556, -358, -161], "900 K": [-794, -596, -398, -200]}, "third": {"300 K": [-718, -520, -330, -205], "600 K": [-880, -682, -484, -292], "900 K": [-895, -697, -498, -297]}}, "conductivity_over_relaxation_time_1e18_per_ohm_m_s": {"300 K": [0.013, 0.13, 1.3, 11], "600 K": [0.0082, 0.082, 0.81, 6.9], "900 K": [0.0051, 0.051, 0.5, 4.4]}, "conductivity_over_relaxation_time_by_axis_1e18_per_ohm_m_s": {"best conducting": {"300 K": [0.031, 0.31, 3.0, 25], "600 K": [0.018, 0.18, 1.8, 15], "900 K": [0.011, 0.11, 1.1, 9.2]}, "second": {"300 K": [0.0076, 0.076, 0.75, 6.5], "600 K": [0.0049, 0.049, 0.48, 4.1], "900 K": [0.003, 0.03, 0.3, 2.6]}, "third": {"300 K": [0.001, 0.01, 0.099, 0.95], "600 K": [0.0014, 0.014, 0.14, 1.5], "900 K": [0.0014, 0.014, 0.14, 1.5]}}, "fermi_level_above_the_conduction_band_bottom_eV": {"300 K": [-0.15, -0.09, -0.03, 0.05], "600 K": [-0.36, -0.24, -0.12, 0.01], "900 K": [-0.6, -0.42, -0.24, -0.05]}, "conductivity_mass_in_electron_masses": {"300 K": [2.2, 2.2, 2.2, 2.6], "600 K": [3.4, 3.4, 3.5, 4.1], "900 K": [5.6, 5.6, 5.6, 6.4]}, "seebeck_mass_in_electron_masses": {"300 K": [4.5, 4.5, 4.5, 3.7], "600 K": [3.8, 3.8, 3.7, 3.4], "900 K": [3.4, 3.4, 3.4, 3.2]}, "highest_power_factor_over_relaxation_time_1e10_W_per_m_K2_s": {"300 K": 15, "600 K": 19, "900 K": 18}, "doping_at_that_power_factor_per_cm3": {"300 K": 4e+20, "600 K": 7e+20, "900 K": 1e+21}, "seebeck_coefficient_at_that_power_factor_microvolt_per_K": {"300 K": -179, "600 K": -191, "900 K": -201}, "gap_of_these_bands_eV": 5.64}, "ground_state": {"method": "r²SCAN+rVV10", "program": "dft", "energy_above_hull_meV_per_atom": 78, "magnetic_order": "none"}, "notes_on_the_results": {"notes": ["The bands are r²SCAN's, corrected by a fit to HSE06's own levels at 44 k-points. Near the edges the fit misses a point that is left out of it by about 1 meV, on average.", "The bands have a gap of 5.64 eV, against a gap of 4.71 eV in r²SCAN with spin–orbit coupling.", "Within 0.3 eV of their bottom, the conduction bands have minima at the zone-boundary point k = (0.5, 0.5, −0.5) (2 valleys), at the zone-boundary point k = (0.5, 0.5, −0.5) (2 valleys, 0.21 eV higher) and at a point near k = (0.83, 0, −0.49) (2 valleys, 0.23 eV higher). Here k is in the reciprocal axes of the conventional cell. Valleys with a barrier of under 15 meV between them count as one.", "The values without an axis are for grains of all orientations side by side. In so low a symmetry the axes are the conductivity's principal ones, which are found anew at each doping and temperature. It can conduct under 5% as well along the third as it does at best, so the coefficient there is of little use.", "The highest power factor is sought among the dopings of 10¹⁷ to 10²¹ per cm³ that give the coefficient the carriers' own sign, and leave the Fermi level within 0.5 eV of the gap. At 900 K it is still rising at one of those limits."]}, "run_times": {"this_property": ["r²SCAN single point, 2 runs (11 atoms): 7 s (60 k-points) and 20 s (256 k-points) on 4 vCPUs (AMD EPYC).", "r²SCAN single point with band energies (11 atoms, 60 k-points, bands at 118 k-points): 12 s on 16 vCPUs (Intel Xeon).", "r²SCAN single point with band energies (11 atoms, 60 k-points, bands at 88 k-points): 12 s on 4 vCPUs (AMD EPYC).", "r²SCAN+SOC single point with band energies, 5 runs (11 atoms, 60 k-points): from 8 s (bands at 12 k-points) to 38 s (bands at 120 k-points) on 16 vCPUs (Intel Xeon), summing to 1.9 min.", "Gaussian-process model of a hybrid's correction to the bands, 3 runs: 2 to 3 s each on 4 vCPUs (Intel Xeon), summing to 7 s.", "HSE06+SOC single point with band energies, 2 runs (11 atoms, 30 k-points, light settings): 84 s (bands at 14 k-points) and 1.9 min (bands at 18 k-points) on 16 vCPUs (Intel Xeon).", "BoltzTraP2, band interpolation and Boltzmann transport (11 atoms, 7 bands, 294 irreducible k-points): 5 s on 4 vCPUs (Intel Xeon).", "BoltzTraP2, band interpolation and search for valleys (11 atoms, 7 bands, 294 irreducible k-points): 4 s on 4 vCPUs (Intel Xeon).", "Together these used 91 vCPU-minutes."]}}